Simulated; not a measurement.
{"series": "Knocking Cu, kicked with any ligands of its own, off bare Cu(100), along the normal, after a modification (added Cl)", "what_changes": "the coverage, and with it the site", "about": "These values are gathered from the members' own records, and the series may have further members that aren't given here. A pair of members is compared in the methods that have both. The methods disagree on it if two put it in opposite orders, each by more than any stated margin, and it's otherwise too close to tell if one is within that margin. Signs are counted likewise. A percentage is null where the mean size is within the margin. Agreement between methods doesn't show that they're right.", "quantities": [{"quantity": "the least kick that takes it off, in eV", "methods_and_checks": ["Molecular dynamics in r²SCAN in VASP, on few k-points, with each threshold found to within 3%. Where surfaces are compared, each has one site, chosen for its few bonds to the host, and beside a foreign atom if any is. It needn't be the easiest site. A group's atoms all get the same velocity, and the threshold for a recoil of just one of them could be quite different. A sample was searched again in other functionals. Three thresholds in r²SCAN were checked against electron-beam damage. A threshold's largest part is the energy to free an atom, which was checked by 24 elements' cohesive energies, without zero-point or spin–orbit terms. In r²SCAN those are a mean of 0.36 eV (6%) off, and the differences between elements 0.51 eV (25%), of which 94% have the right sign. The three thresholds meet the marks that were set beforehand, but those differences miss theirs, of 20%, so a comparison between elemental solids is rough."], "members": [{"member": "none: Cu from atom 64, with 8 bonds to Cu", "note": "Its own record lists doubts.", "r²SCAN": 5.05}, {"member": "1 in the cell, or 1.0 per nm²: Cu from atom 64, with 9 bonds to Cl and Cu", "note": "It probably has to squeeze past another atom.", "r²SCAN": 5.2}, {"member": "4 in the cell, or 3.9 per nm²: Cu from atom 64, with 9 bonds to Cl and Cu", "note": "It probably has to squeeze past another atom.", "r²SCAN": 5.28}, {"member": "8 in the cell, or 7.9 per nm²: Cu from atom 64, with 10 bonds to Cl and Cu", "note": "CuCl₂ leaves. Its own record lists doubts.", "r²SCAN": 6.17}, {"member": "12 in the cell, or 11.8 per nm²: Cu from atom 74, with 5 bonds to Cl and Cu", "note": "The search was stopped unfinished, for want of computing time. A kick of 7.255 eV didn't take the Cu off."}, {"member": "16 in the cell, or 15.8 per nm²: Cu from atom 77, with 5 bonds to Cl and Cu", "note": "The search was stopped unfinished, for want of computing time. A kick of 7.468 eV took the Cu off, as CuCl. The threshold may be much lower."}]}, {"quantity": "the frozen removal energy, in eV", "methods_and_checks": ["In VASP, on few k-points. The energy to take the kicked atoms far away with every atom frozen, theirs and the slab's, as single points on the r²SCAN structure. The slab and the free atoms are each neutral, and each the lowest that a few starting spins led to. The other methods start from r²SCAN's electronic states, and only rVV10 has long-range dispersion. Nothing relaxes, so it's more than a desorption energy. It can't be measured."], "members": [{"member": "none: Cu from atom 64, with 8 bonds to Cu", "note": "Its own record lists doubts.", "r²SCAN": 4.54, "r²SCAN+rVV10": 4.8, "PBEsol": 4.76, "RPBE": 3.43}, {"member": "1 in the cell, or 1.0 per nm²: Cu from atom 64, with 9 bonds to Cl and Cu", "r²SCAN": 4.38, "r²SCAN+rVV10": 4.66, "PBEsol": 4.67, "RPBE": 3.23}, {"member": "4 in the cell, or 3.9 per nm²: Cu from atom 64, with 9 bonds to Cl and Cu", "r²SCAN": 4.38, "r²SCAN+rVV10": 4.67, "PBEsol": 4.66, "RPBE": 3.21}, {"member": "8 in the cell, or 7.9 per nm²: Cu from atom 64, with 10 bonds to Cl and Cu", "note": "Its own record lists doubts.", "r²SCAN": 4.24, "r²SCAN+rVV10": 4.55, "PBEsol": 4.57, "RPBE": 3.01}, {"member": "12 in the cell, or 11.8 per nm²: Cu from atom 74, with 5 bonds to Cl and Cu", "r²SCAN": 4.97, "r²SCAN+rVV10": 5.16, "PBEsol": 5.07, "RPBE": 3.8}, {"member": "16 in the cell, or 15.8 per nm²: Cu from atom 77, with 5 bonds to Cl and Cu", "r²SCAN": 5.12, "r²SCAN+rVV10": 5.33, "PBEsol": 5.24, "RPBE": 3.9}], "agreement": {"margin": 0.1, "all methods": {"on_each_member's_sign": {"agree": 6, "disagree": 0}, "on_each_pair's_order": {"agree": 9, "disagree": 0, "too_close_to_tell": 6}}, "r²SCAN+rVV10 against r²SCAN": {"on_each_member's_sign": {"agree": 6, "disagree": 0}, "on_each_pair's_order": {"agree": 14, "disagree": 0, "too_close_to_tell": 1}, "mean_difference": 0.257, "mean_absolute_difference_as_percent_of_the_mean_size": 5.6, "mean_absolute_difference_in_changes_between_members_as_percent_of_their_mean_size": 13.6}, "PBEsol against r²SCAN": {"on_each_member's_sign": {"agree": 6, "disagree": 0}, "on_each_pair's_order": {"agree": 10, "disagree": 0, "too_close_to_tell": 5}, "mean_difference": 0.223, "mean_absolute_difference_as_percent_of_the_mean_size": 4.8, "mean_absolute_difference_in_changes_between_members_as_percent_of_their_mean_size": 27.2}, "RPBE against r²SCAN": {"on_each_member's_sign": {"agree": 6, "disagree": 0}, "on_each_pair's_order": {"agree": 13, "disagree": 0, "too_close_to_tell": 2}, "mean_difference": -1.18, "mean_absolute_difference_as_percent_of_the_mean_size": 25.5, "mean_absolute_difference_in_changes_between_members_as_percent_of_their_mean_size": 12.8}}}]}